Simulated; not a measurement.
{"formula": "NaGdSe2", "space_group": "R-3m", "property": "orbital make-up of the electronic states", "method": {"name": "r²SCAN+rVV10, with Löwdin's projections of the states", "program": "our DFT code", "known_error": "In our tests on 61 crystals, our DFT code and VASP agreed within 0.05 eV on a centre and 1 point on a share nine times in ten, but another choice of orbitals often changes a share by 10 to 60% of itself, and typically moves a centre by 0.1 eV, or by 0.3 for an early metal's d and 0.7 for a metal's p."}, "notes": ["Our DFT code projects the states on free atoms' orbitals, made orthogonal by Löwdin's method, and our own script averages over energy, so counts and shares are approximate.", "A shell's centre is the mean energy of the middle 80% of its filled states, over all its element's atoms, and its marks are the means around their 10% and 90% points. Its count includes its share of the bonds, so a formally empty shell has one too.", "r²SCAN puts Gd's filled 4f states about 3 eV too high, and its empty ones too low.", "Energies are from the valence-band top, and states are counted down to −12 eV, or −17 for Gd 5d and Se 4p. A shell may have gaps between its marks, so its centre is a mean and needn't be a level. Weight in a distant band can pull a mark far out, and the centre too.", "The shares of the highest filled and the lowest empty state are means over any states that are degenerate with them. Those within 0.3 eV can differ, since a flatter band nearby can outweigh that state.", "The rest of the states lies in shells that aren't named, such as most elements' outer s, or in no orbital, as between the atoms. Most metals' empty p shells aren't projected on, so their neighbours' counts and shares take in part of that weight.", "The d shell of Gd is wide enough to take in part of the neighbours' states, so its weight in the filled states can be too high.", "These states are calculated without spin–orbit coupling, which would split Gd 4f and Se 4p.", "The remaining notes are on the crystal's structure and ground state.", "The gap in r²SCAN+rVV10 is typically 20 to 30% too narrow, by our tests.", "r²SCAN+rVV10 can choose the wrong magnetic order, or give one to a crystal that really has none."], "values": {"filled_shells": {"Gd 5d": {"electrons_per_atom": 1.8, "centre_eV": null, "lower_mark_eV": null, "upper_mark_eV": -1.1}, "Gd 4f": {"electrons_per_atom": 7.1, "centre_eV": -4.29, "lower_mark_eV": -4.3, "upper_mark_eV": -4.3}, "Se 4p": {"electrons_per_atom": 4.8, "centre_eV": -1.56, "lower_mark_eV": -2.8, "upper_mark_eV": -0.5}}, "shares_within_0.3_eV_of_the_valence_band_top_percent": {"Se 4p": 92, "Gd 4f": 4, "Gd 5d": 2, "the rest": 2}, "shares_within_0.3_eV_of_the_conduction_band_bottom_percent": {"Gd 5d": 66, "Gd 4f": 18, "Se 4p": 7, "the rest": 9}, "shares_of_the_highest_filled_state_percent": {"Se 4p": 94, "Gd 4f": 5, "the rest": 1}, "shares_of_the_lowest_empty_state_percent": {"Gd 5d": 83, "Se 4p": 8, "the rest": 10}}, "structure": {"cell": {"a": 4.155, "c": 20.582}, "sites": [["Na", "3a", 0, 0, 0], ["Gd", "3b", 0, 0, 0.5], ["Se", "6c", 0, 0, 0.2451]], "relaxed_in": "r²SCAN+rVV10", "starting_structure": "a calculated one from the Materials Project"}, "ground_state": {"method": "r²SCAN+rVV10", "program": "our DFT code", "energy_above_hull_meV_per_atom": 0, "magnetic_order": "antiferromagnetic"}, "notes_on_the_results": {"notes": ["Part of Gd 5d lies far down, among the s bands, which pull its lower mark down to −10.8 eV, and can pull its centre too, which comes out at −2.72 eV, so neither is given as a value."]}, "run_times": {"this_property": ["Our DFT code, r²SCAN+rVV10 single point with density of states (8 atoms, 96 k-points, 832-point k-mesh for the density of states, spin-polarised): 30 s on 16 vCPUs (AMD EPYC)."]}}